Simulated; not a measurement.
{"formula": "LaTa2N4", "space_group": "Cmcm", "property": "optical response and colour of a metal", "method": {"name": "r²SCAN", "program": "dft", "known_error": "In our tests on 21 metals, its reflectance near 633 nm missed the measured one by 4 percentage points in the median, but by 19 to 28 in copper, TiN and AuAl₂, and in an earlier test by 38 in VN."}, "notes": ["The spectrum is that of independent particles, without local fields or spin–orbit coupling. The free electrons' damping isn't calculated, but taken as 0.1 eV. The transitions between bands are smeared by 0.1 eV, and their lifetimes, which would smooth peaks and dips, are left out.", "A reflectance is a flat surface's at normal incidence, and the colour is that of its mirror reflection in daylight. They and ε are means over polarisations. The film is free-standing and has that mean ε, and the sunlight is AM1.5G. The sphere is far smaller than the wavelength, and a value for a range is a mean over photon energy. The dip is the lowest clear local minimum from 390 to 750 nm, and its place is only rough.", "r²SCAN misplaces the f levels of La, so the transitions from or to them are unreliable.", "The lowest plasmon is taken as the first energy at which ε₁ rises through zero with an ε₂ under 2, or under 5 if that zero is sharp. The strongest peak of energy loss can lie far higher. Over 8 eV ε₁ often grazes zero, so the plasmon can be many eV wide, and another zero could have counted. Its energy hasn't been tested against measurement."], "structure": {"cell": {"a": 3.192, "b": 10.326, "c": 10.561}, "sites": [["La", "4c", 0, 0.1163, 0.25], ["Ta", "8f", 0, 0.3707, 0.0651], ["N", "4a", 0, 0, 0], ["N", "4c", 0, 0.4264, 0.25], ["N", "8f", 0, 0.2632, 0.6053]], "relaxed_in": "r²SCAN", "starting_structure": "a calculated one from the Alexandria database"}, "values": {"unscreened_plasma_energy_of_free_electrons_eV": 2.88, "least_unscreened_plasma_energy_over_polarisations_eV": 1.34, "polarisation_of_plasmon_and_onset": "along a", "lowest_plasmon_eV": 14.65, "interband_onset_eV": 0.45, "reflectance_percent": {"450 nm": 33, "550 nm": 32, "633 nm": 31, "650 nm": 30}, "permittivity_at_633_nm": {"ε1": 8.0, "ε2": 7.1}, "dip_in_reflectance": {"wavelength_nm": 510, "reflectance_percent": 28}, "interband_ε2": {"0.5 eV": 1.0, "0.75 eV": 1.6, "1 eV": 1.6, "1.25 eV": 6.0, "1.5 eV": 9.2, "2 eV": 6.8, "3 eV": 8.6, "5 eV": 8.3}, "colour_CIELAB": {"L*": 63, "a*": 2, "b*": -2, "C*": 3}, "sunlight_absorbed_by_an_opaque_piece_percent": 64, "daylight_through_a_10_nm_film_percent": 51, "width_of_hyperbolic_range_eV": 0.67, "absorption_of_a_small_sphere_in_water_um2_per_um3": {"400 to 700 nm": 8.9, "700 to 1350 nm": 7.6}, "mean_interband_ε2_from_800_to_2500_nm": 3.9}, "ground_state": {"method": "r²SCAN", "program": "dft", "energy_above_hull_meV_per_atom": 4, "magnetic_order": "none"}, "notes_on_the_results": {"notes": ["The free electrons' plasma energy is 2.88 eV (4.4 along a, 1.3 along b and 2.0 along c). The plasmon is given for light polarised along a, where the crystal conducts best. That polarisation's ε₁ first rises through zero at 1.12 eV, but with an ε₂ of 5.4 that is too damped to count as a plasmon. The lowest zero that is sharp, or has little loss, is the plasmon at 14.65 eV. By axis, the lowest plasmons are: none under 8 eV (a zero at 1.12 eV is too damped) along a, none under 8 eV (a zero at 0.31 eV is too damped) along b and 0.51 eV along c.", "Up to 8 eV, the mean ε₂ of the transitions between bands has local peaks of 9.2 at 1.5 eV and 9.3 at 5.5 eV. For light polarised along a, the ε₂ of the transitions between bands first reaches 1 at 0.45 eV. A clear window, in which it stays under 1 just above the plasmon, is looked for only where the plasmon lies under 5 eV.", "At 633 nm, by axis, ε is 5.2 + 3.0i along a, 8.2 + 14i along b and 11 + 4.3i along c. Depending on the polarisation, it reflects 19% along a, 42% along b and 30% along c, a contrast of 23 points.", "Between 0.5 and 5 eV, a small sphere of it in water absorbs with its most prominent peak at 1.02 eV, where its cross-section for each volume is 12 μm² per μm³ and ε is −4.0 + 3.1i for the polarisation that absorbs most. By 5 eV that cross-section has risen further, to 33. The sphere's plasmon needs ε₁ near −3.5 and a small ε₂.", "From 0.36 eV to 1.03 eV the crystal is hyperbolic: ε₁ is negative for one polarisation and positive for another, and in both larger in size than ε₂. The loss matters least at 0.59 eV, where ε is −42 + 11i along a, 13 + 3.2i along b and 3.6 + 2.0i along c. Its lower end is set by the positive ε₁, and just beyond it ε is 3.5 + 4.3i along b. Its upper end is set by the negative ε₁, and just beyond it ε is −3.0 + 3.4i along a."]}, "run_times": {"this_property": ["r²SCAN single point with independent-particle optics (14 atoms, 324 k-points, 100 empty bands): 35 min on 4 vCPUs (AMD EPYC)."]}}